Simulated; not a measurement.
{"formula": "Na2BaThF8", "space_group": "C2", "property": "effective masses", "method": {"name": "r²SCAN without spin–orbit coupling or phonons, as the bare bands' conductivity masses, averaged over each edge's carriers at 300 K", "program": "The DFT code and BoltzTraP2 26.3.1"}, "notes": ["A carrier's mass is the harmonic mean over directions.", "The distance to the next band is the least at one k-point, among the states within 0.1 eV of the edge.", "A density-of-states mass gives the effective density of states at 300 K, and can lie under the conductivity mass where a band isn't parabolic.", "In reality an actinide's 5f bands are much changed by spin–orbit coupling and by correlation, which are left out, so the figures for any edge that is made of them are only a rough guide.", "Coordinates of k are in the reciprocal axes of the conventional cell.", "The remaining notes are on the crystal's structure and ground state.", "The gap of a halide in r²SCAN is typically 25 to 35% too narrow, by our tests.", "With spin–orbit coupling a gap in r²SCAN is usually too narrow, so it needn't be nearer the real one than the gap without."], "caution": "Some of these results are doubtful; see the notes after them.", "structure": {"cell": {"a": 7.632, "b": 11.867, "c": 5.652, "beta": 130.31}, "sites": [["Na", "2a", 0, 0, 0], ["Na", "2b", 0, 0.1818, 0.5], ["Ba", "2a", 0, 0.4608, 0], ["Th", "2b", 0, 0.721, 0.5], ["F", "4c", 0.1272, 0.8686, 0.8481], ["F", "4c", 0.18, 0.2958, 0.4041], ["F", "4c", 0.2246, 0.576, 0.5157], ["F", "4c", 0.2315, 0.6306, -0.0135]], "relaxed_in": "r²SCAN", "starting_structure": "a calculated one from the Alexandria database"}, "values": {"electron_mass_mₑ": 0.75, "electron_masses_by_direction_mₑ": {"at 6° from [10−1]": 0.66, "along b": 0.77, "at 15° from [101]": 0.83}, "electron_density_of_states_mass_mₑ": 0.7, "effective_density_of_conduction_states_at_300_K_per_cm3": 1.5e+19, "conduction_bottom_at": "Γ", "distance_to_the_next_conduction_band_eV": 0.18, "hole_mass_mₑ": 14, "hole_masses_by_direction_mₑ": {"along b": 10, "at 18° from c": 13, "at 18° from the normal to the bc plane": 29}, "hole_density_of_states_mass_mₑ": 12, "effective_density_of_valence_states_at_300_K_per_cm3": 1e+21, "valence_top_at": "zone-boundary point k = (1, 0, −0.5)", "distance_to_the_next_valence_band_eV": 0.0}, "ground_state": {"method": "r²SCAN", "program": "dft", "energy_above_hull_meV_per_atom": 13, "magnetic_order": "none"}, "notes_on_the_results": {"notes": ["The remaining notes are on the crystal's structure and ground state.", "The crystal's relaxation moved far from the starting structure."], "on_the_method": {"known_error": "We have no test on bands as narrow as its holes', whose masses depend strongly on the functional, and whose real carriers often hop as small polarons."}}, "run_times": {"this_property": ["r²SCAN single point with band energies, 5 runs (12 atoms, 45 k-points): from 11 s (bands at 94 k-points) to 28 s (bands at 309 k-points) on 16 vCPUs, summing to 88 s.", "BoltzTraP2, band interpolation and Boltzmann transport (12 atoms, 16 bands, 451 irreducible k-points): 9 s on 4 vCPUs (Intel Xeon).", "Together these used 24 vCPU-minutes."]}}